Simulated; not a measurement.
{"formula": "HoAu2", "space_group": "I4/mmm", "property": "relaxed structure and ground state", "method": {"name": "r²SCAN+D4", "program": "our DFT code", "in_general": "The crystal is relaxed with density functional theory in our DFT code, a plane-wave PAW code, using r²SCAN+D4, with spin. That is r²SCAN, a meta-GGA functional, with the D4 correction for dispersion forces. DFT starts from a learned potential's guess (PET-MAD or PET-OMat) where that lies near the starting structure, and from the starting structure too where the guess goes far. A few collinear magnetic orders are tried wherever a moment survives, and the relaxation keeps the starting symmetry unless such an order lowers it. All this is at 0 K, for perfectly ordered crystals, without zero-point energy, spin–orbit coupling or a Hubbard U. D4 adds an attraction between pairs of atoms, whose strength goes by their elements, their numbers of neighbours and their estimated charges, and a term for triples. For many elements the pairs' strength can change abruptly with the number of neighbours, which put steps of up to 40 meV per atom in the energies of their measured crystals as we scaled the cells. Such steps turned up with Be, Na, Mg, K, Ca, Cr, Mn, Fe, Co, Ni, Rb, Sr, Tc, Ru, Pd, In, Sn, Cs, Ba, Eu, Re, Os, Tl and Pb, though seldom with some of them. Smaller ones, of up to about 7 meV per atom, also turned up with some of the other elements, most often Mo and W.", "caveats": ["Holding 4f in the core leaves false steps in formation energy. Beyond La's own error against measurement, our sesquioxides in plain r²SCAN are bound too weakly by 0.4 eV for each Pr, 0.25 for Nd and 0.1 for Sm, and too strongly by up to 0.1 for Tb to Er and 0.2 for Tm.", "The steps are smaller in alloys. The energy above competing phases mostly cancels these steps. A frozen 4f shell overstates the lanthanides' contraction. In our r²SCAN tests against measured cells, insulators' volumes were typically 2% too large with Pr or Nd and 1 to 2% too small with Dy to Tm, against 0.5% too large with Y, La or Lu.", "Our PAW files hold the 4f electrons of Ho in the core, as those of a trivalent ion, so its 4f moments and levels are left out unless a method treats that shell by name."]}, "notes": ["Ho is calculated as trivalent, with its 4f electrons held in the core, so their moment and levels are left out. Its PAW file is pslibrary's, regenerated by Quantum ESPRESSO 7.5's atomic code with an added f projector that was set by agreement with VASP.", "Holding 4f in the core leaves false steps in formation energy. Beyond La's own error against measurement, our sesquioxides in plain r²SCAN are bound too weakly by 0.4 eV for each Pr, 0.25 for Nd and 0.1 for Sm, and too strongly by up to 0.1 for Tb to Er and 0.2 for Tm. Gd's and Lu's, with 4f in the valence, are 0.15 and 0.2 too weak on that scale. The steps are smaller in alloys. The energy above competing phases mostly cancels these steps. A frozen 4f shell overstates the lanthanides' contraction. In our r²SCAN tests against measured cells, insulators' volumes were typically 2% too large with Pr or Nd and 1 to 2% too small with Dy to Tm, against 0.5% too large with Y, La or Lu."], "structure": {"cell": {"a": 3.686, "c": 8.933}, "sites": [["Ho", "2a", 0, 0, 0], ["Au", "4e", 0, 0, 0.335]], "relaxed_in": "r²SCAN+D4", "starting_structure": "a measured one from the Crystallography Open Database", "before_relaxation": {"space_group": "I4/mmm", "cell": {"a": 3.677, "c": 8.94}, "sites": [["Ho", "2a", 0, 0, 0], ["Au", "4e", 0, 0, 0.333]]}}, "values": {"volume_Å3_per_atom": 20.22, "density_g_per_cm3": 15.3, "formation_energy_eV_per_atom": -0.952, "band_gap_eV": 0.0, "magnetic_order_without_4f_moments": "none"}, "measured": ["Measured at an unlisted temperature: a = 3.677 Å and c = 8.940 Å (Atoji, The Journal of Chemical Physics, 1972; COD 1510419). The relaxed volume is 0.4% larger. In the measured cell, the relaxed fractional coordinates put every atom within 0.02 Å of its measured place."], "notes_on_the_results": {"notes": ["Relaxed HoAu₂: space group I4/mmm, 3 atoms in the primitive cell, 20.22 Å³ per atom, 15.30 g/cm³", "Neighbours: Ho has 10 Au at 2.99 Å and 4 Ho at 3.69 Å. Au has 5 Au (1 at 2.95 and 4 at 3.02 Å) and 5 Ho at 2.99 Å.", "Formation energy: −0.952 eV per atom, from hcp Ho (space group P6_3/mmc, with weak ferromagnetic 5d moments in r²SCAN+D4) and fcc Au (space group Fm-3m).", "Magnetism: no moments. No lower state came from starting with parallel spins. Ho's 4f moment is left out, since its 4f electrons are held in the core.", "Band gap (r²SCAN+D4): none, so it is a metal. The density of states at the Fermi level, averaged over about 0.1 eV, is 0.33 per eV per atom."]}, "run_times": {"this_calculation": ["Our DFT code, r²SCAN+D4 single point, 4 runs (3 atoms): from 3 s (512 k-points, light settings) to 4 s (512 k-points, spin-polarised, light settings) on 4 vCPUs (AMD EPYC), summing to 15 s.", "Our DFT code, r²SCAN+D4 relaxation (3 atoms, 600 k-points, 6 steps): 6 s on 4 vCPUs (AMD EPYC).", "Our DFT code, r²SCAN+D4 relaxation (3 atoms, 3,888 k-points, 5 steps): 12 s on 16 vCPUs (Intel Xeon).", "Our DFT code, r²SCAN+D4 single point with band energies (3 atoms, 864 k-points, bands at 336 k-points): 7 s on 4 vCPUs (AMD EPYC).", "Together these used 5.1 vCPU-minutes."]}}